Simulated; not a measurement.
{"formula": "MgAl2C2", "space_group": "P-3m1", "property": "point defect", "of": {"defect": "Li on Mg's site"}, "method": {"name": "DD-RSH-CAM supercell at one k-point, with the atoms held where r²SCAN left them after a search in PBEsol, and corrected for its size", "program": "VASP 6.6.1, with our DFT code for the band gap and the permittivities, and pydefect 0.10.1 for the correction", "known_error": "Four deep acceptors' levels were 0.4 to 1.2 eV deeper than measured."}, "notes": ["Charges from +1 to −1 were calculated, in a supercell of 90 atoms whose images lie 10.1 Å apart. There, at one mean-value k-point, away from Γ, VASP relaxed eight defect structures with PBEsol, and then, with r²SCAN, the best at each charge that the defect held. A relaxation stops, often at its first step in the second functional, once it is predicted to gain under 4 meV more in the first or 8 meV in the second, and that gain is counted. One that runs out of steps may have up to 50 meV left. The size correction (after Kumagai and Oba) uses a static permittivity of 15 to 30 by axis.", "Only the nearest neighbours are listed, so longer bonds may be left out.", "A shallow level's depth isn't the hybrid's own, since the model takes its mass and permittivity from the study in r²SCAN.", "The remaining notes are on the crystal's structure and ground state.", "The gap in r²SCAN is typically 20 to 30% too narrow, by our tests."], "caution": "Some of these results are doubtful; see the notes after them.", "structure": {"cell": {"a": 3.373, "c": 5.785}, "sites": [["Mg", "1a", 0, 0, 0], ["Al", "2d", "1/3", "2/3", 0.3506], ["C", "2d", "1/3", "2/3", 0.7296]], "relaxed_in": "r²SCAN", "starting_structure": "a measured one from the Crystallography Open Database"}, "values": {"host_band_gap_eV": 2.63, "stable_charges": [0, -1], "transition_levels": [{"charges": "0/-1", "above_valence_band_eV": 0.02, "below_conduction_band_eV": 2.61, "kind": "shallow acceptor"}]}, "ground_state": {"method": "r²SCAN", "program": "our DFT code", "energy_above_hull_meV_per_atom": 0, "magnetic_order": "none"}, "notes_on_the_results": {"notes": ["VASP then ran DD-RSH-CAM on two of the defect's structures and on the perfect cell, with the atoms held. Those are the states that were stable in r²SCAN or might become so, and the hybrid hasn't tested any other charge. The valence-band top is the perfect cell's highest level, moved by r²SCAN's step from its k-point to the true top, and the gap of 2.6 eV is DD-RSH-CAM's by our DFT code. DD-RSH-CAM's share of exact exchange falls from 100% at short range to 14% at long range, which is the inverse of the crystal's electronic permittivity, and is half way between at 0.4 Å.", "As the Fermi level rises through the gap, the defect's charge goes from 0 to −1. (0/−1) is shallow: no deeper state of its hole was found, and a hydrogen-like model with a calculated band mass of 0.62 free-electron masses binds it by roughly 0.023 eV. No positive state was found to be stable in the gap.", "Counting from the valence-band top, the study from r²SCAN's energies, in HSE06's gap of 2.5 eV, has (0/−1) shallow, about 0.023 eV from the valence-band top by a hydrogen-like model.", "At a charge of −1, it has 6 C at 2.52 to 2.56 Å and 6 Al at 2.76 Å, where Mg had 6 C at 2.50 Å and 6 Al at 2.81 Å.", "In DD-RSH-CAM some of the charge is in a band at a charge of 0, so that state is left out.", "These further numbers aren't settled. A state at a charge of 0 isn't counted, since some of the charge is in a band. If it is counted, then by DD-RSH-CAM's own states, at 0 and −1, (0/−1) lies 0.15 eV above the valence-band top. The energy of so spread a hole depends on the cell. At its one k-point, the perfect crystal's highest filled level lies 0.26 eV below the valence-band top, and the hole gains up to 0.25 eV by exchange with itself."]}, "run_times": {"this_property": ["Our DFT code, r²SCAN DFPT permittivity and Born charges with their ground state (5 atoms, 196 k-points, further k-points of its own for the field's response): 12 s on 4 vCPUs (AMD EPYC).", "Our DFT code, RPA@r²SCAN dielectric matrix at one q-point with its ground state (5 atoms, 9 k-points, 512 empty bands, 150 eV screening cutoff): 4 s on 4 vCPUs (AMD EPYC).", "Our DFT code, DD-RSH-CAM single point (5 atoms, 196 k-points): 5 s on 16 vCPUs (AMD EPYC).", "Our DFT code, DD-RSH-CAM's screened stand-in single point with band energies (5 atoms, 196 k-points, bands at 3 k-points): 17 s on 16 vCPUs (AMD EPYC).", "Our DFT code, r²SCAN single point (5 atoms, 196 k-points): 5 s on 4 vCPUs (AMD EPYC).", "Our DFT code, HSE06 single point with band energies (5 atoms, 196 k-points, bands at 3 k-points): 16 s on 16 vCPUs (AMD EPYC).", "Our DFT code, r²SCAN single point with band energies (5 atoms, 375 k-points, bands at 4 k-points): 3 s on 4 vCPUs (Intel Xeon 6975P-C).", "Our DFT code, r²SCAN DFPT Γ-point phonons, permittivity and Born charges with their ground state (5 atoms, 196 k-points, further k-points of its own for the field's response): 10 s on 4 vCPUs (AMD EPYC 9R45).", "pydefect, finite-size charge corrections, 9 runs: 2 to 3 s each on 4 vCPUs (AMD EPYC), summing to 21 s.", "Its runs, timed or not, include those on the perfect crystal, and the semilocal search for the defect's structures."]}}